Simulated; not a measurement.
{"material": "Cu on ZnTe(110)", "family": "semiconductors under one contact", "design": {"semiconductor": "ZnTe", "face": "(110)", "contact": "Cu"}, "name": "Cu on ZnTe(110)", "semiconductor": "ZnTe", "semiconductor_face": "(110)", "contact": "Cu", "contact_structure": "fcc", "contact_space_group": "Fm-3m", "spin": "none, so any magnetic order is left out", "terminating_element": null, "segregated_element": null, "method": "Periodic cells of alternating semiconductor and contact, each with two interfaces and its own orientation of the contact, which takes the strain. The learned potential PET-MAD chose each cell's endings and arrangement. Our DFT code then relaxed all but the semiconductor's middle in r²SCAN (PAW, 480 eV). A barrier joins r²SCAN's Fermi level to the bulk's HSE06 band edges through the electrostatic potential in that middle, with spin–orbit coupling in the valence edge. It and the interface energy are means of the cell's two interfaces. The interface energy is against the bulk semiconductor and the strained contact, whose strain energy is the learned potential's, at the chemical potentials given, which are in the middle of any range that is left free, and against the pure element for any added atoms. That with no reservoir has each cell at the potentials that favour it least, of those that the two crystals allow. A relaxation has settled once its forces are under 0.12 eV/Å and the next step promises under 0.03 eV, or once they are under 0.35 eV/Å and two steps have gained under 0.03 eV.", "check_against_measurements": {"summary": "The calculated electron barriers were compared with 84 published values, for cleanly laid metals and a few silicides on 16 semiconductors, and their difference between two semiconductors under one contact was 0.42 eV off (root mean square), or 0.38 eV without two partly finished cases. Diamond, SiC, GaN and ZnO were then set aside, as their barriers had been 0.6 to 1.2 eV off in separate checks of changing the contact, and on the other eleven it was 0.30 eV off, against 0.58 eV for predicting none, with barriers that were 0.16 eV too low on average, and nearly 0.4 eV on ZnS, ZnTe and CdTe. The difference between two contacts on one III–V crystal was worse than predicting none, and so was that between two nitrides or other such compounds on Si or Ge. On Ge, counting a later comparison, six of the seven contacts that were calculated under 0.35 eV measure 0.49 to 0.60. The ordered alloys, InAs, GaSb, AlSb, AlP, BP, BAs, BeTe, CdSe, the polar faces of CdS, compound contacts on any of these but Si and Ge, hole barriers, interface energies and the effect of changing the face are unchecked.", "properties": {"electron barrier": {"bar": "missed, with an error in a change of 0.42 eV, against a bar of 0.40 and 1.50 for predicting no change, once two partly finished cases are counted", "least_change_taken_as_resolved": "0.45 eV"}}, "failed": {"a barrier's change between two contacts on one III–V crystal": "an error in a change of 0.22 eV, against a bar of 0.40 and 0.17 for predicting no change", "a barrier's change between two nitrides or other such compounds on Si or Ge": "an error in a change of 0.36 eV, against a bar of 0.40 and 0.26 for predicting no change"}}, "notes": ["every interface is clean and at 0 K; the search lets the outer 3 to 4 Å of each crystal mix, which for a reactive metal can take up most or all of the contact, as that may be only 11 Å thick", "the search is short and can miss the lowest arrangement, and the barriers have no image lowering or band bending", "the k-mesh is shifted to leave out the zone's centre, so states at a band's very edge aren't sampled; a negative barrier means that the Fermi level lies in the band, and its size is rough", "VASP supplied the band edges' small steps from the k-mesh to the true extrema, and the spin–orbit shift"], "caution": "Some of these results are doubtful; see the notes after them.", "electron_barrier_eV": 1.06, "hole_barrier_eV": 0.9, "hse06_band_gap_eV": 1.96, "interface_energy_J_per_m2": 1.07, "interface_energy_with_no_reservoir_J_per_m2": 1.23, "values_are": "means over the cells", "cells_without_a_result": 0, "barrier_standard_error_eV": 0.07, "barrier_standard_error_is": "from the 0.14 eV by which such a contact's cells usually scatter", "chemical_potentials_against_the_elements_eV": {"Zn": -0.57, "Te": -0.57, "Cu": 0.0}, "cells": [{"contact_face": "(110)", "contact_strains_percent": [-1.3, -1.3], "area_angstrom2": 52.9, "formula": "Cu61Te24Zn23", "electron_barrier_eV": 0.99, "hole_barrier_eV": 0.97, "interface_energy_J_per_m2": 0.99, "k_mesh": [4, 4, 1], "largest_force_eV_per_angstrom": 0.034, "relaxation_settled": true, "thickest_mixed_layer_angstrom": 0.0, "contact_atoms": 61, "contact_atoms_over_3.6_angstrom_from_the_semiconductors": 38, "structure_from_the_learned_potential": {"lattice_angstrom": [[4.324, 6.115, 0.0], [-4.324, 6.115, 0.0], [1.461, -0.992, 38.525]], "species": ["Cu", "Cu", "Cu", "Cu", "Cu", "Cu", "Cu", "Cu", "Cu", "Cu", "Cu", "Cu", "Cu", "Cu", "Cu", "Cu", "Cu", "Cu", "Zn", "Zn", "Te", "Te", "Te", "Te", "Zn", "Zn", "Zn", "Zn", "Te", "Te", "Te", "Te", "Zn", "Zn", "Te", "Te", "Zn", "Zn", "Te", "Te", "Zn", "Zn", "Te", "Te", "Zn", "Zn", "Te", "Te", "Zn", "Zn", "Te", "Te", "Zn", "Zn", "Te", "Te", "Zn", "Zn", "Zn", "Zn", "Te", "Te", "Te", "Te", "Cu", "Zn", "Cu", "Cu", "Cu", "Cu", "Cu", "Cu", "Cu", "Cu", "Cu", "Cu", "Cu", "Cu", "Cu", "Cu", "Cu", "Cu", "Cu", "Cu", "Cu", "Cu", "Cu", "Cu", "Cu", "Cu", "Cu", "Cu", "Cu", "Cu", "Cu", "Cu", "Cu", "Cu", "Cu", "Cu", "Cu", "Cu", "Cu", "Cu", "Cu", "Cu", "Cu", "Cu"], "cartesian_positions_angstrom": [[1.152, 3.547, -16.126], [1.152, 9.661, -16.126], [2.579, 5.586, -16.117], [-1.744, 5.585, -16.115], [-0.286, 1.503, -16.078], [-0.286, 7.617, -16.078], [-2.451, 7.633, -14.861], [1.873, 7.632, -14.861], [-0.998, 3.563, -14.835], [-0.999, 9.678, -14.836], [-3.91, 5.558, -14.803], [0.414, 5.558, -14.803], [1.179, 9.647, -13.592], [1.178, 3.532, -13.59], [2.566, 5.585, -13.566], [-1.758, 5.586, -13.564], [-0.29, 7.623, -13.503], [-0.29, 1.507, -13.502], [0.356, 11.555, -12.25], [0.358, 5.442, -12.249], [1.942, 7.779, -11.899], [-2.382, 7.777, -11.899], [-0.008, 4.605, -9.748], [-0.007, 10.722, -9.746], [-2.163, 3.104, -9.626], [2.161, 3.103, -9.626], [0.003, 6.114, -7.554], [0.002, 12.231, -7.553], [2.163, 7.628, -7.555], [-2.159, 7.626, -7.555], [0.0, 10.701, -5.405], [0.0, 4.586, -5.405], [2.162, 3.057, -5.405], [-2.162, 3.057, -5.405], [-2.162, 7.643, -3.243], [2.162, 7.643, -3.243], [-4.324, 6.115, -3.243], [0.0, 6.115, -3.243], [0.0, 10.701, -1.081], [0.0, 4.586, -1.081], [-2.162, 9.172, -1.081], [-2.162, 3.057, -1.081], [-2.162, 7.643, 1.081], [2.162, 7.643, 1.081], [-4.324, 6.115, 1.081], [0.0, 6.115, 1.081], [0.0, 10.701, 3.243], [0.0, 4.586, 3.243], [-2.162, 9.172, 3.243], [-2.162, 3.057, 3.243], [-2.162, 7.643, 5.405], [2.162, 7.643, 5.405], [-4.324, 6.115, 5.405], [0.0, 6.115, 5.405], [-0.006, 4.559, 7.545], [0.009, 10.678, 7.548], [-2.157, 9.182, 7.546], [2.164, 9.137, 7.596], [0.022, 6.179, 9.592], [-0.028, 0.073, 9.596], [-2.169, 7.648, 9.718], [2.152, 7.68, 9.82], [-0.192, 10.822, 11.856], [-0.216, 4.703, 11.853], [-1.742, 2.529, 12.18], [-1.801, 8.519, 12.185], [1.89, 4.599, 13.422], [-2.43, 4.594, 13.454], [0.444, 8.646, 13.461], [3.325, 6.64, 13.477], [0.416, 2.558, 13.496], [-0.962, 6.61, 13.516], [-1.723, 8.641, 14.72], [-1.727, 2.531, 14.725], [-3.152, 6.652, 14.741], [1.184, 6.652, 14.751], [-0.273, 10.722, 14.763], [-0.267, 4.601, 14.787], [1.895, 4.588, 15.998], [-2.434, 4.594, 16.005], [0.436, 8.673, 16.022], [3.333, 6.633, 16.032], [0.441, 2.555, 16.038], [-0.993, 6.632, 16.044], [-1.724, 2.557, 17.299], [-0.273, 4.589, 17.308], [-3.158, 6.629, 17.306], [1.168, 6.629, 17.304], [-1.72, 8.671, 17.299], [-0.273, 10.705, 17.3], [-2.439, 4.593, 18.579], [-0.996, 6.629, 18.587], [0.445, 2.552, 18.584], [0.445, 8.667, 18.579], [1.886, 4.593, 18.576], [3.328, 6.629, 18.582], [-3.158, 6.63, 19.869], [-1.717, 8.669, 19.859], [-0.277, 4.589, 19.86], [-0.277, 10.704, 19.856], [1.167, 6.63, 19.867], [-1.717, 2.554, 19.859], [0.448, 2.551, 21.138], [1.88, 4.595, 21.144], [-0.992, 6.628, 21.136], [3.332, 6.628, 21.135], [0.448, 8.665, 21.136], [-2.444, 4.595, 21.144]]}, "structure_relaxed_in_r2scan": {"lattice_angstrom": [[4.324, 6.115, 0.0], [-4.324, 6.115, 0.0], [1.493, -0.93, 38.604]], "species": ["Cu", "Cu", "Cu", "Cu", "Cu", "Cu", "Cu", "Cu", "Cu", "Cu", "Cu", "Cu", "Cu", "Cu", "Cu", "Cu", "Cu", "Cu", "Zn", "Zn", "Te", "Te", "Te", "Te", "Zn", "Zn", "Zn", "Zn", "Te", "Te", "Te", "Te", "Zn", "Zn", "Te", "Te", "Zn", "Zn", "Te", "Te", "Zn", "Zn", "Te", "Te", "Zn", "Zn", "Te", "Te", "Zn", "Zn", "Te", "Te", "Zn", "Zn", "Te", "Te", "Zn", "Zn", "Zn", "Zn", "Te", "Te", "Te", "Te", "Cu", "Zn", "Cu", "Cu", "Cu", "Cu", "Cu", "Cu", "Cu", "Cu", "Cu", "Cu", "Cu", "Cu", "Cu", "Cu", "Cu", "Cu", "Cu", "Cu", "Cu", "Cu", "Cu", "Cu", "Cu", "Cu", "Cu", "Cu", "Cu", "Cu", "Cu", "Cu", "Cu", "Cu", "Cu", "Cu", "Cu", "Cu", "Cu", "Cu", "Cu", "Cu", "Cu", "Cu"], "cartesian_positions_angstrom": [[1.143, 3.52, -16.161], [1.141, 9.634, -16.163], [2.572, 5.555, -16.134], [-1.752, 5.556, -16.135], [-0.294, 1.469, -16.106], [-0.294, 7.585, -16.105], [-2.466, 7.612, -14.892], [1.857, 7.611, -14.895], [-1.0, 3.53, -14.874], [-0.996, 9.645, -14.87], [-3.902, 5.538, -14.808], [0.42, 5.537, -14.807], [1.189, 9.623, -13.597], [1.186, 3.513, -13.598], [2.59, 5.553, -13.578], [-1.732, 5.55, -13.579], [-0.312, 7.625, -13.518], [-0.316, 1.513, -13.518], [0.414, 11.564, -12.248], [0.414, 5.451, -12.245], [1.947, 7.797, -11.866], [-2.379, 7.797, -11.872], [-0.025, 4.63, -9.739], [-0.025, 10.744, -9.741], [-2.18, 3.121, -9.62], [2.142, 3.121, -9.622], [0.002, 6.126, -7.561], [0.001, 12.241, -7.562], [2.163, 7.642, -7.536], [-2.16, 7.642, -7.538], [0.0, 10.701, -5.405], [0.0, 4.586, -5.405], [2.162, 3.057, -5.405], [-2.162, 3.057, -5.405], [-2.162, 7.643, -3.243], [2.162, 7.643, -3.243], [-4.324, 6.115, -3.243], [0.0, 6.115, -3.243], [0.0, 10.701, -1.081], [0.0, 4.586, -1.081], [-2.162, 9.172, -1.081], [-2.162, 3.057, -1.081], [-2.162, 7.643, 1.081], [2.162, 7.643, 1.081], [-4.324, 6.115, 1.081], [0.0, 6.115, 1.081], [0.0, 10.701, 3.243], [0.0, 4.586, 3.243], [-2.162, 9.172, 3.243], [-2.162, 3.057, 3.243], [-2.162, 7.643, 5.405], [2.162, 7.643, 5.405], [-4.324, 6.115, 5.405], [0.0, 6.115, 5.405], [-0.009, 4.559, 7.521], [0.006, 10.68, 7.526], [-2.16, 9.185, 7.553], [2.16, 9.135, 7.602], [0.003, 6.166, 9.582], [-0.052, 0.063, 9.586], [-2.187, 7.642, 9.699], [2.131, 7.676, 9.798], [-0.221, 10.791, 11.82], [-0.247, 4.672, 11.814], [-1.742, 2.496, 12.161], [-1.791, 8.499, 12.175], [1.857, 4.602, 13.41], [-2.449, 4.589, 13.434], [0.453, 8.62, 13.462], [3.327, 6.618, 13.464], [0.413, 2.544, 13.489], [-0.949, 6.582, 13.504], [-1.725, 8.638, 14.708], [-1.726, 2.529, 14.725], [-3.15, 6.639, 14.737], [1.189, 6.639, 14.757], [-0.279, 10.715, 14.761], [-0.273, 4.593, 14.8], [1.901, 4.58, 15.994], [-2.435, 4.587, 15.999], [0.435, 8.671, 16.018], [3.34, 6.64, 16.038], [0.448, 2.551, 16.036], [-0.99, 6.639, 16.052], [-1.723, 2.563, 17.306], [-0.268, 4.595, 17.326], [-3.143, 6.629, 17.309], [1.183, 6.627, 17.308], [-1.72, 8.676, 17.31], [-0.269, 10.712, 17.313], [-2.431, 4.604, 18.596], [-0.984, 6.636, 18.604], [0.451, 2.556, 18.599], [0.453, 8.671, 18.591], [1.894, 4.601, 18.597], [3.339, 6.637, 18.597], [-3.142, 6.646, 19.898], [-1.708, 8.684, 19.879], [-0.265, 4.596, 19.887], [-0.266, 10.708, 19.883], [1.183, 6.647, 19.896], [-1.708, 2.571, 19.88], [0.466, 2.57, 21.174], [1.894, 4.619, 21.191], [-0.97, 6.643, 21.16], [3.351, 6.643, 21.154], [0.464, 8.684, 21.172], [-2.43, 4.619, 21.188]]}}, {"contact_face": "(311)", "contact_strains_percent": [3.1, -3.3], "area_angstrom2": 52.9, "formula": "Cu60Te24Zn20", "electron_barrier_eV": 1.13, "hole_barrier_eV": 0.83, "interface_energy_J_per_m2": 1.03, "k_mesh": [4, 4, 1], "largest_force_eV_per_angstrom": 0.023, "relaxation_settled": true, "thickest_mixed_layer_angstrom": 0.0, "contact_atoms": 60, "contact_atoms_over_3.6_angstrom_from_the_semiconductors": 42, "structure_from_the_learned_potential": {"lattice_angstrom": [[4.324, 6.115, 0.0], [-4.324, 6.115, 0.0], [2.301, 0.615, 37.332]], "species": ["Cu", "Cu", "Cu", "Cu", "Cu", "Cu", "Cu", "Cu", "Cu", "Cu", "Cu", "Cu", "Cu", "Cu", "Cu", "Cu", "Cu", "Cu", "Cu", "Cu", "Te", "Te", "Te", "Te", "Zn", "Zn", "Zn", "Zn", "Te", "Te", "Te", "Te", "Zn", "Zn", "Te", "Te", "Zn", "Zn", "Te", "Te", "Zn", "Zn", "Te", "Te", "Zn", "Zn", "Te", "Te", "Zn", "Zn", "Te", "Te", "Zn", "Zn", "Te", "Te", "Zn", "Zn", "Zn", "Zn", "Te", "Te", "Te", "Te", "Cu", "Cu", "Cu", "Cu", "Cu", "Cu", "Cu", "Cu", "Cu", "Cu", "Cu", "Cu", "Cu", "Cu", "Cu", "Cu", "Cu", "Cu", "Cu", "Cu", "Cu", "Cu", "Cu", "Cu", "Cu", "Cu", "Cu", "Cu", "Cu", "Cu", "Cu", "Cu", "Cu", "Cu", "Cu", "Cu", "Cu", "Cu", "Cu", "Cu"], "cartesian_positions_angstrom": [[-2.824, 5.67, -15.986], [-2.845, 8.129, -15.976], [1.492, 9.35, -15.971], [1.487, 6.897, -15.962], [1.524, 4.454, -15.92], [-0.482, 8.135, -14.907], [-0.479, 0.767, -14.888], [-0.489, 3.257, -14.866], [-0.477, 5.657, -14.859], [-0.475, 10.584, -14.799], [-2.47, 6.84, -13.885], [1.861, 8.178, -13.837], [1.864, 5.678, -13.763], [1.833, 3.233, -13.759], [-2.511, 4.456, -13.773], [-0.112, 2.003, -12.773], [-0.076, 6.894, -12.746], [-0.167, 9.344, -12.682], [-0.175, 4.465, -12.669], [-0.112, 11.764, -12.511], [-2.148, 7.796, -11.525], [2.187, 7.23, -11.452], [0.074, 10.744, -9.898], [-0.068, 4.603, -9.885], [-2.164, 3.08, -9.532], [2.166, 3.33, -9.42], [-0.03, 6.077, -7.63], [0.027, 12.203, -7.615], [-2.157, 7.643, -7.522], [2.156, 7.569, -7.496], [0.0, 10.701, -5.405], [0.0, 4.586, -5.405], [2.162, 3.057, -5.405], [-2.162, 3.057, -5.405], [-2.162, 7.643, -3.243], [2.162, 7.643, -3.243], [-4.324, 6.115, -3.243], [0.0, 6.115, -3.243], [0.0, 10.701, -1.081], [0.0, 4.586, -1.081], [-2.162, 9.172, -1.081], [-2.162, 3.057, -1.081], [-2.162, 7.643, 1.081], [2.162, 7.643, 1.081], [-4.324, 6.115, 1.081], [0.0, 6.115, 1.081], [0.0, 10.701, 3.243], [0.0, 4.586, 3.243], [-2.162, 9.172, 3.243], [-2.162, 3.057, 3.243], [-2.162, 7.643, 5.405], [2.162, 7.643, 5.405], [-4.324, 6.115, 5.405], [0.0, 6.115, 5.405], [0.01, 10.622, 7.492], [-0.003, 4.583, 7.52], [-2.186, 9.146, 7.615], [2.194, 9.131, 7.63], [0.002, 6.386, 9.417], [-4.317, 6.131, 9.528], [2.234, 7.655, 9.88], [-2.234, 7.682, 9.897], [-0.023, 10.284, 11.446], [-0.01, 4.737, 11.522], [-2.048, 8.71, 12.517], [2.338, 7.524, 12.668], [-1.992, 6.29, 12.676], [-2.085, 3.839, 12.745], [2.276, 5.064, 12.772], [0.33, 6.292, 13.756], [0.3, 8.734, 13.761], [0.349, 1.398, 13.768], [0.301, 11.236, 13.832], [0.31, 3.784, 13.884], [-1.685, 7.529, 14.796], [-1.683, 2.6, 14.856], [2.652, 6.315, 14.865], [2.643, 3.828, 14.888], [-1.68, 5.079, 14.9], [0.64, 7.515, 15.918], [0.675, 9.958, 15.96], [-3.656, 6.294, 15.967], [0.684, 5.074, 15.974], [0.665, 2.613, 15.984], [3.01, 7.513, 17.054], [3.026, 5.071, 17.032], [-1.305, 8.734, 17.037], [-1.306, 6.301, 17.028], [-1.301, 3.843, 17.031], [1.051, 6.298, 18.115], [1.059, 3.844, 18.134], [-3.271, 7.513, 18.132], [-3.268, 5.068, 18.128], [1.05, 8.737, 18.117], [-0.915, 5.069, 19.198], [-0.919, 2.624, 19.203], [3.413, 6.286, 19.22], [-0.911, 9.965, 19.21], [-0.918, 7.517, 19.196], [1.443, 9.969, 20.296], [1.44, 7.513, 20.294], [1.453, 5.071, 20.279], [1.438, 2.625, 20.307], [-2.877, 6.286, 20.297]]}, "structure_relaxed_in_r2scan": {"lattice_angstrom": [[4.324, 6.115, 0.0], [-4.324, 6.115, 0.0], [2.291, 0.632, 37.35]], "species": ["Cu", "Cu", "Cu", "Cu", "Cu", "Cu", "Cu", "Cu", "Cu", "Cu", "Cu", "Cu", "Cu", "Cu", "Cu", "Cu", "Cu", "Cu", "Cu", "Cu", "Te", "Te", "Te", "Te", "Zn", "Zn", "Zn", "Zn", "Te", "Te", "Te", "Te", "Zn", "Zn", "Te", "Te", "Zn", "Zn", "Te", "Te", "Zn", "Zn", "Te", "Te", "Zn", "Zn", "Te", "Te", "Zn", "Zn", "Te", "Te", "Zn", "Zn", "Te", "Te", "Zn", "Zn", "Zn", "Zn", "Te", "Te", "Te", "Te", "Cu", "Cu", "Cu", "Cu", "Cu", "Cu", "Cu", "Cu", "Cu", "Cu", "Cu", "Cu", "Cu", "Cu", "Cu", "Cu", "Cu", "Cu", "Cu", "Cu", "Cu", "Cu", "Cu", "Cu", "Cu", "Cu", "Cu", "Cu", "Cu", "Cu", "Cu", "Cu", "Cu", "Cu", "Cu", "Cu", "Cu", "Cu", "Cu", "Cu"], "cartesian_positions_angstrom": [[-2.824, 5.665, -15.994], [-2.844, 8.124, -15.981], [1.497, 9.344, -15.978], [1.485, 6.893, -15.967], [1.543, 4.446, -15.913], [-0.496, 8.127, -14.912], [-0.485, 0.764, -14.886], [-0.488, 3.249, -14.88], [-0.476, 5.657, -14.869], [-0.477, 10.58, -14.819], [-2.474, 6.832, -13.883], [1.856, 8.176, -13.849], [1.864, 5.671, -13.758], [1.839, 3.234, -13.762], [-2.503, 4.451, -13.787], [-0.108, 2.014, -12.774], [-0.075, 6.899, -12.756], [-0.16, 9.354, -12.703], [-0.188, 4.473, -12.691], [-0.126, 11.764, -12.537], [-2.138, 7.824, -11.537], [2.185, 7.26, -11.46], [0.079, 10.74, -9.886], [-0.074, 4.611, -9.878], [-2.158, 3.085, -9.513], [2.16, 3.351, -9.41], [-0.034, 6.071, -7.634], [0.03, 12.201, -7.624], [-2.158, 7.651, -7.524], [2.155, 7.568, -7.492], [0.0, 10.701, -5.405], [0.0, 4.586, -5.405], [2.162, 3.057, -5.405], [-2.162, 3.057, -5.405], [-2.162, 7.643, -3.243], [2.162, 7.643, -3.243], [-4.324, 6.115, -3.243], [0.0, 6.115, -3.243], [0.0, 10.701, -1.081], [0.0, 4.586, -1.081], [-2.162, 9.172, -1.081], [-2.162, 3.057, -1.081], [-2.162, 7.643, 1.081], [2.162, 7.643, 1.081], [-4.324, 6.115, 1.081], [0.0, 6.115, 1.081], [0.0, 10.701, 3.243], [0.0, 4.586, 3.243], [-2.162, 9.172, 3.243], [-2.162, 3.057, 3.243], [-2.162, 7.643, 5.405], [2.162, 7.643, 5.405], [-4.324, 6.115, 5.405], [0.0, 6.115, 5.405], [0.009, 10.624, 7.493], [-0.003, 4.588, 7.521], [-2.189, 9.142, 7.622], [2.196, 9.125, 7.635], [0.005, 6.402, 9.404], [-4.32, 6.13, 9.522], [2.241, 7.658, 9.875], [-2.236, 7.677, 9.88], [-0.02, 10.28, 11.448], [-0.023, 4.751, 11.535], [-2.035, 8.7, 12.54], [2.359, 7.519, 12.679], [-1.99, 6.294, 12.687], [-2.084, 3.836, 12.76], [2.279, 5.068, 12.756], [0.339, 6.294, 13.752], [0.297, 8.731, 13.754], [0.349, 1.399, 13.783], [0.308, 11.236, 13.832], [0.326, 3.778, 13.877], [-1.679, 7.529, 14.808], [-1.678, 2.601, 14.869], [2.658, 6.311, 14.863], [2.661, 3.83, 14.883], [-1.664, 5.079, 14.9], [0.63, 7.518, 15.906], [0.682, 9.957, 15.959], [-3.647, 6.291, 15.97], [0.693, 5.073, 15.971], [0.665, 2.615, 15.984], [3.002, 7.512, 17.057], [3.033, 5.074, 17.044], [-1.307, 8.74, 17.039], [-1.304, 6.299, 17.036], [-1.296, 3.852, 17.042], [1.049, 6.302, 18.116], [1.056, 3.852, 18.147], [-3.269, 7.52, 18.131], [-3.264, 5.069, 18.138], [1.056, 8.737, 18.124], [-0.917, 5.075, 19.205], [-0.914, 2.625, 19.202], [3.414, 6.291, 19.229], [-0.918, 9.973, 19.21], [-0.922, 7.528, 19.197], [1.441, 9.974, 20.3], [1.433, 7.522, 20.287], [1.463, 5.082, 20.289], [1.432, 2.624, 20.307], [-2.877, 6.3, 20.298]]}}, {"contact_face": "(110)", "contact_strains_percent": [-1.3, -1.3], "area_angstrom2": 79.3, "formula": "Cu91Te36Zn34", "electron_barrier_eV": 1.11, "hole_barrier_eV": 0.85, "interface_energy_J_per_m2": 1.16, "rough_electron_barriers_at_the_semiconductors_upper_and_lower_faces_from_the_field_in_its_middle_eV": [1.03, 1.2], "k_mesh": [4, 4, 1], "largest_force_eV_per_angstrom": 0.032, "relaxation_settled": true, "thickest_mixed_layer_angstrom": 0.1, "contact_atoms": 91, "contact_atoms_over_3.6_angstrom_from_the_semiconductors": 58, "structure_from_the_learned_potential": {"lattice_angstrom": [[4.324, 6.115, 0.0], [-8.647, 6.115, 0.0], [-1.903, 2.021, 38.516]], "species": ["Cu", "Cu", "Cu", "Cu", "Cu", "Cu", "Cu", "Cu", "Cu", "Cu", "Cu", "Cu", "Cu", "Cu", "Cu", "Cu", "Cu", "Cu", "Cu", "Cu", "Cu", "Cu", "Cu", "Cu", "Cu", "Cu", "Cu", "Cu", "Zn", "Zn", "Te", "Te", "Te", "Te", "Te", "Te", "Zn", "Zn", "Zn", "Zn", "Te", "Zn", "Te", "Zn", "Te", "Te", "Te", "Te", "Zn", "Zn", "Zn", "Te", "Te", "Te", "Zn", "Zn", "Zn", "Te", "Te", "Te", "Zn", "Zn", "Zn", "Te", "Te", "Te", "Zn", "Zn", "Zn", "Te", "Te", "Te", "Zn", "Zn", "Zn", "Te", "Te", "Te", "Zn", "Zn", "Zn", "Te", "Zn", "Zn", "Te", "Zn", "Te", "Zn", "Zn", "Te", "Te", "Te", "Zn", "Te", "Te", "Zn", "Cu", "Zn", "Te", "Cu", "Cu", "Cu", "Cu", "Cu", "Cu", "Cu", "Cu", "Cu", "Cu", "Cu", "Cu", "Cu", "Cu", "Cu", "Cu", "Cu", "Cu", "Cu", "Cu", "Cu", "Cu", "Cu", "Cu", "Cu", "Cu", "Cu", "Cu", "Cu", "Cu", "Cu", "Cu", "Cu", "Cu", "Cu", "Cu", "Cu", "Cu", "Cu", "Cu", "Cu", "Cu", "Cu", "Cu", "Cu", "Cu", "Cu", "Cu", "Cu", "Cu", "Cu", "Cu", "Cu", "Cu", "Cu", "Cu", "Cu", "Cu", "Cu", "Cu", "Cu", "Cu"], "cartesian_positions_angstrom": [[-5.308, 9.983, -16.166], [-6.276, 6.547, -16.153], [0.95, 4.531, -16.176], [-1.477, 5.227, -16.161], [-2.447, 1.821, -16.163], [-3.869, 5.905, -16.134], [-2.901, 9.326, -16.119], [-0.045, 1.133, -16.128], [-0.494, 8.608, -16.103], [1.645, 2.449, -14.937], [-0.782, 3.202, -14.94], [-4.582, 7.93, -14.893], [-2.19, 7.269, -14.885], [2.624, 5.907, -14.871], [-3.168, 3.892, -14.847], [0.238, 6.518, -14.843], [-5.508, 4.566, -14.808], [-3.644, 11.348, -14.816], [-2.461, 1.893, -13.7], [-5.278, 9.982, -13.673], [0.918, 4.42, -13.641], [-1.445, 5.2, -13.619], [-6.257, 6.512, -13.581], [-2.876, 9.353, -13.567], [-0.503, 8.588, -13.565], [-3.811, 5.93, -13.545], [-0.058, 1.233, -13.503], [-5.437, 4.555, -12.294], [-3.717, 11.357, -12.24], [0.288, 6.307, -12.168], [-6.693, 8.553, -12.121], [-2.269, 7.443, -11.875], [-1.71, 1.228, -11.417], [-4.366, 4.502, -9.898], [-0.017, 4.8, -9.763], [-4.193, 10.656, -9.688], [-2.082, 3.177, -9.678], [-2.125, 9.049, -9.566], [2.125, 3.315, -9.556], [-4.378, 6.031, -7.657], [-6.475, 7.664, -7.611], [-8.631, 6.148, -7.55], [-2.14, 1.566, -7.543], [0.035, 6.149, -7.52], [-2.194, 7.532, -7.48], [-4.324, 4.586, -5.405], [-4.324, 10.701, -5.405], [0.0, 4.586, -5.405], [-2.162, 9.172, -5.405], [-6.486, 9.172, -5.405], [-2.162, 3.057, -5.405], [-2.162, 7.643, -3.243], [-6.486, 7.643, -3.243], [-2.162, 1.529, -3.243], [-4.324, 6.115, -3.243], [-8.647, 6.115, -3.243], [0.0, 6.115, -3.243], [-4.324, 4.586, -1.081], [-4.324, 10.701, -1.081], [0.0, 4.586, -1.081], [-2.162, 9.172, -1.081], [-6.486, 9.172, -1.081], [-2.162, 3.057, -1.081], [-2.162, 7.643, 1.081], [-6.486, 7.643, 1.081], [-2.162, 1.529, 1.081], [-4.324, 6.115, 1.081], [-8.647, 6.115, 1.081], [0.0, 6.115, 1.081], [-4.324, 4.586, 3.243], [-4.324, 10.701, 3.243], [0.0, 4.586, 3.243], [-2.162, 9.172, 3.243], [-6.486, 9.172, 3.243], [-2.162, 3.057, 3.243], [-2.162, 7.643, 5.405], [-6.486, 7.643, 5.405], [-2.162, 1.529, 5.405], [-4.324, 6.115, 5.405], [-8.647, 6.115, 5.405], [0.0, 6.115, 5.405], [-4.357, 4.477, 7.47], [-2.104, 3.124, 7.504], [2.151, 3.098, 7.536], [-4.324, 10.686, 7.55], [-2.216, 9.104, 7.605], [0.037, 4.671, 7.655], [-0.019, 0.145, 9.524], [-4.323, 5.974, 9.578], [-6.423, 7.594, 9.661], [-2.09, 1.72, 9.724], [-2.243, 7.576, 9.809], [0.059, 6.28, 9.818], [-4.448, 4.156, 11.705], [-4.605, 11.249, 11.945], [-1.819, 3.02, 12.118], [-3.304, 7.302, 12.174], [-5.849, 7.978, 12.199], [-0.025, 5.199, 12.289], [-2.55, 5.158, 13.329], [-1.649, 8.7, 13.377], [2.061, 3.932, 13.397], [0.731, 7.908, 13.417], [-4.998, 5.949, 13.458], [-4.091, 9.255, 13.468], [-1.192, 1.052, 13.466], [-7.433, 6.555, 13.509], [-0.97, 6.548, 14.586], [-3.318, 7.274, 14.661], [0.478, 2.506, 14.679], [-5.797, 7.944, 14.686], [-1.902, 3.099, 14.684], [-4.296, 3.865, 14.69], [1.385, 5.878, 14.736], [-2.389, 10.65, 14.759], [-4.821, 11.281, 14.781], [-2.633, 5.203, 15.916], [-1.665, 8.591, 15.936], [2.139, 3.833, 15.983], [-5.035, 5.918, 15.977], [0.697, 7.913, 15.967], [-1.2, 1.108, 15.993], [-0.269, 4.505, 15.984], [-7.447, 6.571, 16.013], [-4.085, 9.258, 16.012], [-4.328, 3.856, 17.233], [-0.97, 6.552, 17.212], [-1.938, 3.16, 17.24], [-2.402, 10.633, 17.272], [-3.357, 7.235, 17.243], [-4.807, 11.308, 17.286], [-5.767, 7.927, 17.275], [1.43, 5.874, 17.251], [0.467, 2.483, 17.258], [-1.685, 8.596, 18.508], [-2.65, 5.2, 18.51], [0.709, 7.92, 18.512], [-4.086, 9.277, 18.556], [-5.048, 5.884, 18.531], [2.153, 3.84, 18.544], [-7.449, 6.561, 18.553], [-0.252, 4.518, 18.536], [-1.211, 1.126, 18.536], [-3.37, 7.241, 19.807], [-4.334, 3.842, 19.8], [-0.97, 6.561, 19.786], [-5.771, 7.922, 19.834], [-2.405, 10.635, 19.826], [0.475, 2.476, 19.815], [-4.812, 11.321, 19.831], [-1.933, 3.16, 19.808], [1.432, 5.884, 19.804], [-5.054, 5.882, 21.086], [-1.693, 8.593, 21.082], [-2.65, 5.2, 21.062], [-7.447, 6.546, 21.12], [-4.088, 9.294, 21.105], [-1.21, 1.13, 21.096], [2.151, 3.849, 21.092], [0.709, 7.923, 21.07], [-0.25, 4.511, 21.077]]}, "structure_relaxed_in_r2scan": {"lattice_angstrom": [[4.324, 6.115, 0.0], [-8.647, 6.115, 0.0], [-1.943, 2.041, 38.568]], "species": ["Cu", "Cu", "Cu", "Cu", "Cu", "Cu", "Cu", "Cu", "Cu", "Cu", "Cu", "Cu", "Cu", "Cu", "Cu", "Cu", "Cu", "Cu", "Cu", "Cu", "Cu", "Cu", "Cu", "Cu", "Cu", "Cu", "Cu", "Cu", "Zn", "Zn", "Te", "Te", "Te", "Te", "Te", "Te", "Zn", "Zn", "Zn", "Zn", "Te", "Zn", "Te", "Zn", "Te", "Te", "Te", "Te", "Zn", "Zn", "Zn", "Te", "Te", "Te", "Zn", "Zn", "Zn", "Te", "Te", "Te", "Zn", "Zn", "Zn", "Te", "Te", "Te", "Zn", "Zn", "Zn", "Te", "Te", "Te", "Zn", "Zn", "Zn", "Te", "Te", "Te", "Zn", "Zn", "Zn", "Te", "Zn", "Zn", "Te", "Zn", "Te", "Zn", "Zn", "Te", "Te", "Te", "Zn", "Te", "Te", "Zn", "Cu", "Zn", "Te", "Cu", "Cu", "Cu", "Cu", "Cu", "Cu", "Cu", "Cu", "Cu", "Cu", "Cu", "Cu", "Cu", "Cu", "Cu", "Cu", "Cu", "Cu", "Cu", "Cu", "Cu", "Cu", "Cu", "Cu", "Cu", "Cu", "Cu", "Cu", "Cu", "Cu", "Cu", "Cu", "Cu", "Cu", "Cu", "Cu", "Cu", "Cu", "Cu", "Cu", "Cu", "Cu", "Cu", "Cu", "Cu", "Cu", "Cu", "Cu", "Cu", "Cu", "Cu", "Cu", "Cu", "Cu", "Cu", "Cu", "Cu", "Cu", "Cu", "Cu", "Cu", "Cu"], "cartesian_positions_angstrom": [[-5.293, 9.966, -16.182], [-6.26, 6.541, -16.177], [0.971, 4.516, -16.192], [-1.465, 5.211, -16.176], [-2.432, 1.802, -16.174], [-3.847, 5.891, -16.159], [-2.888, 9.318, -16.141], [-0.025, 1.118, -16.139], [-0.484, 8.596, -16.112], [1.646, 2.44, -14.954], [-0.766, 3.186, -14.945], [-4.578, 7.911, -14.909], [-2.182, 7.253, -14.917], [2.637, 5.896, -14.874], [-3.162, 3.882, -14.862], [0.236, 6.507, -14.851], [-5.497, 4.562, -14.826], [-3.633, 11.337, -14.822], [-2.455, 1.884, -13.71], [-5.286, 9.953, -13.692], [0.928, 4.421, -13.636], [-1.44, 5.18, -13.637], [-6.26, 6.517, -13.578], [-2.876, 9.324, -13.587], [-0.503, 8.572, -13.57], [-3.798, 5.934, -13.563], [-0.06, 1.234, -13.495], [-5.422, 4.548, -12.307], [-3.722, 11.326, -12.245], [0.258, 6.328, -12.17], [-6.684, 8.549, -12.104], [-2.27, 7.487, -11.839], [-1.738, 1.253, -11.408], [-4.379, 4.533, -9.893], [-0.033, 4.8, -9.764], [-4.196, 10.666, -9.674], [-2.114, 3.19, -9.679], [-2.117, 9.058, -9.554], [2.118, 3.32, -9.543], [-4.386, 6.032, -7.66], [-6.48, 7.67, -7.594], [-8.643, 6.158, -7.554], [-2.15, 1.577, -7.541], [0.028, 6.15, -7.531], [-2.2, 7.539, -7.468], [-4.324, 4.586, -5.405], [-4.324, 10.701, -5.405], [0.0, 4.586, -5.405], [-2.162, 9.172, -5.405], [-6.486, 9.172, -5.405], [-2.162, 3.057, -5.405], [-2.162, 7.643, -3.243], [-6.486, 7.643, -3.243], [-2.162, 1.529, -3.243], [-4.324, 6.115, -3.243], [-8.647, 6.115, -3.243], [0.0, 6.115, -3.243], [-4.324, 4.586, -1.081], [-4.324, 10.701, -1.081], [0.0, 4.586, -1.081], [-2.162, 9.172, -1.081], [-6.486, 9.172, -1.081], [-2.162, 3.057, -1.081], [-2.162, 7.643, 1.081], [-6.486, 7.643, 1.081], [-2.162, 1.529, 1.081], [-4.324, 6.115, 1.081], [-8.647, 6.115, 1.081], [0.0, 6.115, 1.081], [-4.324, 4.586, 3.243], [-4.324, 10.701, 3.243], [0.0, 4.586, 3.243], [-2.162, 9.172, 3.243], [-6.486, 9.172, 3.243], [-2.162, 3.057, 3.243], [-2.162, 7.643, 5.405], [-6.486, 7.643, 5.405], [-2.162, 1.529, 5.405], [-4.324, 6.115, 5.405], [-8.647, 6.115, 5.405], [0.0, 6.115, 5.405], [-4.352, 4.488, 7.461], [-2.105, 3.124, 7.512], [2.148, 3.104, 7.533], [-4.318, 10.688, 7.539], [-2.212, 9.103, 7.609], [0.035, 4.673, 7.635], [-0.004, 0.149, 9.517], [-4.302, 5.998, 9.563], [-6.413, 7.614, 9.651], [-2.093, 1.707, 9.714], [-2.23, 7.603, 9.812], [0.048, 6.269, 9.808], [-4.426, 4.198, 11.656], [-4.606, 11.248, 11.935], [-1.829, 3.016, 12.084], [-3.304, 7.284, 12.166], [-5.836, 7.954, 12.199], [-0.021, 5.115, 12.23], [-2.547, 5.146, 13.332], [-1.631, 8.692, 13.381], [2.061, 3.924, 13.394], [0.742, 7.914, 13.438], [-4.989, 5.92, 13.466], [-4.074, 9.259, 13.455], [-1.195, 1.046, 13.457], [-7.436, 6.537, 13.517], [-0.958, 6.539, 14.576], [-3.305, 7.267, 14.659], [0.478, 2.498, 14.686], [-5.795, 7.941, 14.689], [-1.9, 3.089, 14.686], [-4.296, 3.852, 14.715], [1.398, 5.876, 14.751], [-2.383, 10.645, 14.759], [-4.815, 11.277, 14.786], [-2.63, 5.2, 15.908], [-1.661, 8.59, 15.932], [2.15, 3.83, 15.987], [-5.038, 5.913, 15.983], [0.694, 7.91, 15.979], [-1.189, 1.108, 15.999], [-0.266, 4.503, 15.975], [-7.449, 6.563, 16.02], [-4.079, 9.258, 16.016], [-4.326, 3.859, 17.255], [-0.981, 6.546, 17.219], [-1.936, 3.16, 17.245], [-2.404, 10.624, 17.285], [-3.361, 7.231, 17.247], [-4.806, 11.307, 17.298], [-5.763, 7.918, 17.29], [1.427, 5.876, 17.257], [0.472, 2.485, 17.26], [-1.694, 8.594, 18.516], [-2.656, 5.201, 18.528], [0.704, 7.92, 18.532], [-4.09, 9.267, 18.575], [-5.049, 5.88, 18.551], [2.146, 3.844, 18.552], [-7.445, 6.56, 18.567], [-0.257, 4.523, 18.537], [-1.211, 1.13, 18.549], [-3.379, 7.234, 19.831], [-4.347, 3.836, 19.833], [-0.976, 6.564, 19.807], [-5.781, 7.925, 19.857], [-2.412, 10.635, 19.849], [0.461, 2.476, 19.825], [-4.818, 11.323, 19.845], [-1.944, 3.171, 19.827], [1.428, 5.891, 19.825], [-5.071, 5.882, 21.108], [-1.71, 8.591, 21.112], [-2.667, 5.201, 21.101], [-7.464, 6.55, 21.141], [-4.096, 9.304, 21.125], [-1.23, 1.139, 21.12], [2.14, 3.85, 21.116], [0.697, 7.928, 21.104], [-0.261, 4.515, 21.095]]}}, {"contact_face": "(100)", "contact_strains_percent": [4.7, -1.3], "area_angstrom2": 79.3, "formula": "Cu98Te36Zn34", "electron_barrier_eV": 0.99, "hole_barrier_eV": 0.97, "interface_energy_J_per_m2": 1.08, "k_mesh": [4, 4, 1], "largest_force_eV_per_angstrom": 0.023, "relaxation_settled": true, "thickest_mixed_layer_angstrom": 0.0, "contact_atoms": 98, "contact_atoms_over_3.6_angstrom_from_the_semiconductors": 70, "structure_from_the_learned_potential": {"lattice_angstrom": [[4.324, 6.115, 0.0], [-8.647, 6.115, 0.0], [-0.359, 0.256, 39.9]], "species": ["Cu", "Cu", "Cu", "Cu", "Cu", "Cu", "Cu", "Cu", "Cu", "Cu", "Cu", "Cu", "Cu", "Cu", "Cu", "Cu", "Cu", "Cu", "Cu", "Cu", "Cu", "Cu", "Cu", "Cu", "Zn", "Zn", "Cu", "Te", "Te", "Te", "Te", "Te", "Zn", "Zn", "Te", "Zn", "Zn", "Te", "Zn", "Te", "Zn", "Te", "Te", "Te", "Te", "Zn", "Zn", "Zn", "Te", "Te", "Te", "Zn", "Zn", "Zn", "Te", "Te", "Te", "Zn", "Zn", "Zn", "Te", "Te", "Te", "Zn", "Zn", "Zn", "Te", "Te", "Te", "Zn", "Zn", "Zn", "Te", "Te", "Te", "Zn", "Zn", "Zn", "Te", "Zn", "Te", "Zn", "Te", "Zn", "Zn", "Te", "Zn", "Zn", "Te", "Te", "Te", "Te", "Te", "Cu", "Zn", "Zn", "Cu", "Cu", "Cu", "Cu", "Cu", "Cu", "Cu", "Cu", "Cu", "Cu", "Cu", "Cu", "Cu", "Cu", "Cu", "Cu", "Cu", "Cu", "Cu", "Cu", "Cu", "Cu", "Cu", "Cu", "Cu", "Cu", "Cu", "Cu", "Cu", "Cu", "Cu", "Cu", "Cu", "Cu", "Cu", "Cu", "Cu", "Cu", "Cu", "Cu", "Cu", "Cu", "Cu", "Cu", "Cu", "Cu", "Cu", "Cu", "Cu", "Cu", "Cu", "Cu", "Cu", "Cu", "Cu", "Cu", "Cu", "Cu", "Cu", "Cu", "Cu", "Cu", "Cu", "Cu", "Cu", "Cu", "Cu", "Cu", "Cu", "Cu", "Cu", "Cu"], "cartesian_positions_angstrom": [[-1.332, 6.916, -15.652], [-3.537, 8.45, -15.639], [-2.77, 4.825, -15.635], [-4.952, 6.374, -15.622], [0.075, 8.939, -15.622], [-2.072, 10.471, -15.608], [2.244, 7.404, -15.579], [-5.71, 9.95, -15.558], [-0.601, 3.294, -15.567], [-7.134, 7.91, -15.549], [-4.24, 12.018, -15.537], [0.824, 5.364, -15.524], [-3.13, 6.618, -13.972], [-1.012, 5.107, -13.926], [-3.905, 10.226, -13.894], [-2.457, 3.11, -13.876], [-4.542, 4.59, -13.898], [-5.213, 8.115, -13.869], [-1.784, 8.786, -13.865], [2.599, 5.595, -13.792], [-0.259, 1.538, -13.748], [0.305, 7.252, -13.783], [1.156, 3.593, -13.727], [-6.635, 5.998, -13.763], [-4.233, 11.867, -12.067], [0.527, 5.431, -12.068], [-4.568, 6.311, -12.017], [-2.156, 1.568, -11.816], [-6.737, 7.902, -11.807], [-1.991, 7.335, -11.762], [-4.394, 4.687, -9.938], [-4.293, 10.661, -9.73], [-2.101, 9.145, -9.734], [-2.231, 3.203, -9.65], [0.023, 4.583, -9.634], [2.17, 3.111, -9.481], [-4.303, 6.034, -7.635], [-2.162, 1.556, -7.584], [-4.335, 12.226, -7.566], [-2.181, 7.64, -7.566], [-0.004, 6.175, -7.51], [-6.463, 7.568, -7.503], [-4.324, 4.586, -5.405], [-4.324, 10.701, -5.405], [0.0, 4.586, -5.405], [-2.162, 9.172, -5.405], [-6.486, 9.172, -5.405], [-2.162, 3.057, -5.405], [-2.162, 7.643, -3.243], [-6.486, 7.643, -3.243], [-2.162, 1.529, -3.243], [-4.324, 6.115, -3.243], [-8.647, 6.115, -3.243], [0.0, 6.115, -3.243], [-4.324, 4.586, -1.081], [-4.324, 10.701, -1.081], [0.0, 4.586, -1.081], [-2.162, 9.172, -1.081], [-6.486, 9.172, -1.081], [-2.162, 3.057, -1.081], [-2.162, 7.643, 1.081], [-6.486, 7.643, 1.081], [-2.162, 1.529, 1.081], [-4.324, 6.115, 1.081], [-8.647, 6.115, 1.081], [0.0, 6.115, 1.081], [-4.324, 4.586, 3.243], [-4.324, 10.701, 3.243], [0.0, 4.586, 3.243], [-2.162, 9.172, 3.243], [-6.486, 9.172, 3.243], [-2.162, 3.057, 3.243], [-2.162, 7.643, 5.405], [-6.486, 7.643, 5.405], [-2.162, 1.529, 5.405], [-4.324, 6.115, 5.405], [-8.647, 6.115, 5.405], [0.0, 6.115, 5.405], [-4.298, 4.509, 7.498], [2.159, 3.117, 7.511], [-0.02, 4.58, 7.566], [-2.171, 9.168, 7.567], [-4.323, 10.726, 7.582], [-2.14, 2.973, 7.637], [-4.311, 6.168, 9.475], [-6.46, 7.635, 9.628], [-0.066, 0.141, 9.65], [0.062, 6.079, 9.737], [-2.128, 7.598, 9.726], [-2.23, 1.622, 9.936], [0.172, 4.269, 11.76], [-4.575, 4.838, 11.796], [-4.318, 10.732, 11.811], [-2.408, 3.251, 12.01], [-5.968, 8.492, 12.061], [-2.073, 8.807, 12.06], [-5.334, 6.648, 13.72], [-0.157, 9.057, 13.759], [-2.421, 10.704, 13.744], [2.47, 4.188, 13.786], [-3.887, 8.645, 13.787], [0.372, 5.727, 13.861], [-3.056, 5.058, 13.861], [4.022, 6.166, 13.87], [1.936, 7.648, 13.889], [-1.745, 7.167, 13.885], [1.144, 2.047, 13.921], [-0.978, 3.563, 13.966], [-5.66, 8.415, 15.516], [-2.076, 8.956, 15.535], [-4.97, 4.848, 15.546], [-7.086, 6.347, 15.558], [-3.546, 6.887, 15.553], [0.084, 7.415, 15.603], [-4.238, 10.457, 15.57], [2.23, 5.885, 15.614], [-2.797, 3.32, 15.618], [-0.616, 1.77, 15.627], [-1.383, 5.395, 15.635], [0.821, 3.861, 15.642], [-2.431, 10.706, 17.326], [-0.294, 9.198, 17.331], [1.883, 7.663, 17.367], [4.076, 6.109, 17.331], [-3.871, 8.67, 17.31], [-1.748, 7.183, 17.341], [0.432, 5.64, 17.348], [2.642, 4.068, 17.319], [-5.316, 6.639, 17.321], [-3.193, 5.129, 17.335], [-0.992, 3.58, 17.333], [1.205, 2.031, 17.323], [-2.088, 8.943, 19.102], [0.072, 7.414, 19.08], [2.263, 5.86, 19.054], [-4.228, 10.45, 19.083], [-3.527, 6.902, 19.095], [-1.366, 5.372, 19.067], [0.82, 3.831, 19.05], [-5.666, 8.418, 19.08], [-4.966, 4.862, 19.099], [-2.802, 3.341, 19.072], [-0.616, 1.794, 19.053], [-7.108, 6.378, 19.078], [-1.706, 7.145, 20.83], [0.463, 5.612, 20.796], [2.601, 4.096, 20.815], [-3.891, 8.684, 20.846], [-3.141, 5.109, 20.826], [-0.978, 3.574, 20.8], [1.162, 2.059, 20.812], [-5.327, 6.655, 20.838], [-0.262, 9.179, 20.826], [1.906, 7.647, 20.792], [4.043, 6.14, 20.807], [-2.452, 10.731, 20.832], [-1.313, 5.345, 22.556], [0.806, 3.842, 22.573], [-5.713, 8.442, 22.575], [-3.504, 6.889, 22.563], [-2.766, 3.308, 22.549], [-0.632, 1.793, 22.568], [-7.138, 6.398, 22.577], [-4.954, 4.858, 22.529], [0.124, 7.382, 22.558], [2.25, 5.874, 22.582], [-4.268, 10.498, 22.565], [-2.081, 8.95, 22.545]]}, "structure_relaxed_in_r2scan": {"lattice_angstrom": [[4.324, 6.115, 0.0], [-8.647, 6.115, 0.0], [-0.355, 0.253, 39.921]], "species": ["Cu", "Cu", "Cu", "Cu", "Cu", "Cu", "Cu", "Cu", "Cu", "Cu", "Cu", "Cu", "Cu", "Cu", "Cu", "Cu", "Cu", "Cu", "Cu", "Cu", "Cu", "Cu", "Cu", "Cu", "Zn", "Zn", "Cu", "Te", "Te", "Te", "Te", "Te", "Zn", "Zn", "Te", "Zn", "Zn", "Te", "Zn", "Te", "Zn", "Te", "Te", "Te", "Te", "Zn", "Zn", "Zn", "Te", "Te", "Te", "Zn", "Zn", "Zn", "Te", "Te", "Te", "Zn", "Zn", "Zn", "Te", "Te", "Te", "Zn", "Zn", "Zn", "Te", "Te", "Te", "Zn", "Zn", "Zn", "Te", "Te", "Te", "Zn", "Zn", "Zn", "Te", "Zn", "Te", "Zn", "Te", "Zn", "Zn", "Te", "Zn", "Zn", "Te", "Te", "Te", "Te", "Te", "Cu", "Zn", "Zn", "Cu", "Cu", "Cu", "Cu", "Cu", "Cu", "Cu", "Cu", "Cu", "Cu", "Cu", "Cu", "Cu", "Cu", "Cu", "Cu", "Cu", "Cu", "Cu", "Cu", "Cu", "Cu", "Cu", "Cu", "Cu", "Cu", "Cu", "Cu", "Cu", "Cu", "Cu", "Cu", "Cu", "Cu", "Cu", "Cu", "Cu", "Cu", "Cu", "Cu", "Cu", "Cu", "Cu", "Cu", "Cu", "Cu", "Cu", "Cu", "Cu", "Cu", "Cu", "Cu", "Cu", "Cu", "Cu", "Cu", "Cu", "Cu", "Cu", "Cu", "Cu", "Cu", "Cu", "Cu", "Cu", "Cu", "Cu", "Cu", "Cu", "Cu", "Cu", "Cu"], "cartesian_positions_angstrom": [[-1.336, 6.908, -15.648], [-3.54, 8.447, -15.636], [-2.764, 4.819, -15.637], [-4.96, 6.376, -15.622], [0.084, 8.928, -15.626], [-2.071, 10.474, -15.614], [2.236, 7.398, -15.577], [-5.712, 9.95, -15.571], [-0.6, 3.286, -15.582], [-7.126, 7.908, -15.546], [-4.251, 12.028, -15.554], [0.824, 5.361, -15.543], [-3.126, 6.604, -13.975], [-0.998, 5.084, -13.929], [-3.913, 10.235, -13.906], [-2.448, 3.099, -13.875], [-4.542, 4.576, -13.895], [-5.214, 8.13, -13.863], [-1.8, 8.789, -13.876], [2.592, 5.594, -13.802], [-0.272, 1.546, -13.775], [0.313, 7.243, -13.806], [1.159, 3.591, -13.731], [-6.639, 6.004, -13.779], [-4.228, 11.858, -12.076], [0.521, 5.447, -12.06], [-4.587, 6.311, -12.041], [-2.15, 1.56, -11.809], [-6.745, 7.892, -11.805], [-1.99, 7.353, -11.767], [-4.397, 4.697, -9.943], [-4.297, 10.664, -9.731], [-2.108, 9.143, -9.757], [-2.243, 3.207, -9.67], [0.022, 4.583, -9.636], [2.172, 3.106, -9.487], [-4.303, 6.027, -7.65], [-2.164, 1.563, -7.581], [-4.338, 12.227, -7.582], [-2.182, 7.643, -7.564], [-0.006, 6.178, -7.524], [-6.463, 7.572, -7.496], [-4.324, 4.586, -5.405], [-4.324, 10.701, -5.405], [0.0, 4.586, -5.405], [-2.162, 9.172, -5.405], [-6.486, 9.172, -5.405], [-2.162, 3.057, -5.405], [-2.162, 7.643, -3.243], [-6.486, 7.643, -3.243], [-2.162, 1.529, -3.243], [-4.324, 6.115, -3.243], [-8.647, 6.115, -3.243], [0.0, 6.115, -3.243], [-4.324, 4.586, -1.081], [-4.324, 10.701, -1.081], [0.0, 4.586, -1.081], [-2.162, 9.172, -1.081], [-6.486, 9.172, -1.081], [-2.162, 3.057, -1.081], [-2.162, 7.643, 1.081], [-6.486, 7.643, 1.081], [-2.162, 1.529, 1.081], [-4.324, 6.115, 1.081], [-8.647, 6.115, 1.081], [0.0, 6.115, 1.081], [-4.324, 4.586, 3.243], [-4.324, 10.701, 3.243], [0.0, 4.586, 3.243], [-2.162, 9.172, 3.243], [-6.486, 9.172, 3.243], [-2.162, 3.057, 3.243], [-2.162, 7.643, 5.405], [-6.486, 7.643, 5.405], [-2.162, 1.529, 5.405], [-4.324, 6.115, 5.405], [-8.647, 6.115, 5.405], [0.0, 6.115, 5.405], [-4.296, 4.512, 7.489], [2.158, 3.125, 7.517], [-0.021, 4.582, 7.562], [-2.171, 9.171, 7.578], [-4.321, 10.733, 7.576], [-2.139, 2.965, 7.649], [-4.309, 6.164, 9.473], [-6.454, 7.643, 9.621], [-0.07, 0.152, 9.659], [0.06, 6.078, 9.755], [-2.128, 7.603, 9.724], [-2.232, 1.629, 9.935], [0.166, 4.267, 11.76], [-4.582, 4.833, 11.782], [-4.297, 10.742, 11.795], [-2.436, 3.243, 12.031], [-5.953, 8.504, 12.046], [-2.073, 8.814, 12.056], [-5.318, 6.643, 13.715], [-0.151, 9.062, 13.758], [-2.426, 10.712, 13.765], [2.488, 4.179, 13.79], [-3.888, 8.648, 13.786], [0.374, 5.721, 13.856], [-3.057, 5.07, 13.848], [4.031, 6.158, 13.864], [1.939, 7.629, 13.885], [-1.749, 7.175, 13.881], [1.162, 2.027, 13.906], [-0.979, 3.545, 13.962], [-5.656, 8.411, 15.521], [-2.079, 8.963, 15.537], [-4.959, 4.844, 15.535], [-7.082, 6.341, 15.558], [-3.542, 6.886, 15.553], [0.088, 7.413, 15.591], [-4.243, 10.448, 15.559], [2.243, 5.869, 15.606], [-2.804, 3.32, 15.61], [-0.602, 1.765, 15.621], [-1.377, 5.392, 15.619], [0.821, 3.853, 15.624], [-2.429, 10.704, 17.325], [-0.29, 9.194, 17.322], [1.895, 7.656, 17.351], [4.07, 6.107, 17.328], [-3.867, 8.663, 17.311], [-1.738, 7.179, 17.332], [0.431, 5.64, 17.33], [2.639, 4.066, 17.312], [-5.312, 6.632, 17.314], [-3.185, 5.13, 17.326], [-0.989, 3.58, 17.321], [1.21, 2.025, 17.316], [-2.086, 8.94, 19.099], [0.082, 7.41, 19.071], [2.261, 5.852, 19.051], [-4.227, 10.445, 19.084], [-3.52, 6.897, 19.1], [-1.361, 5.371, 19.067], [0.821, 3.831, 19.046], [-5.666, 8.417, 19.076], [-4.959, 4.858, 19.099], [-2.802, 3.337, 19.062], [-0.61, 1.791, 19.042], [-7.109, 6.375, 19.078], [-1.704, 7.143, 20.839], [0.462, 5.611, 20.807], [2.609, 4.09, 20.827], [-3.888, 8.682, 20.859], [-3.137, 5.104, 20.84], [-0.979, 3.567, 20.799], [1.166, 2.056, 20.818], [-5.325, 6.65, 20.851], [-0.264, 9.172, 20.834], [1.91, 7.645, 20.791], [4.045, 6.136, 20.816], [-2.446, 10.731, 20.847], [-1.315, 5.337, 22.569], [0.807, 3.836, 22.584], [-5.708, 8.438, 22.591], [-3.501, 6.883, 22.58], [-2.772, 3.306, 22.558], [-0.631, 1.793, 22.576], [-7.133, 6.396, 22.594], [-4.944, 4.848, 22.551], [0.123, 7.377, 22.571], [2.253, 5.87, 22.592], [-4.26, 10.494, 22.582], [-2.083, 8.948, 22.57]]}}], "notes_on_the_results": {"notes": ["in cell 2 the two interfaces together are rich in the semiconductor's anions, as the search could choose among a face's endings and add atoms; a real contact with fewer to draw on could have another barrier", "the search could add or remove atoms at the chemical potentials given, as if from a reservoir, and the interface energy includes what that gained; had the two crystals been their only source, with pure elements left over, the same cells would give 1.23 J/m², or less if those elements reacted in turn", "the calculated gap is 0.2 to 0.4 eV narrower than the measured one"]}, "run_times": ["structure search with the learned potential PET-MAD, 8 runs (104 to 236 atoms): 419 to 995 s each on 16 vCPUs (AMD EPYC, Intel Xeon).", "r²SCAN relaxation in our DFT code, 4 runs (104 to 168 atoms): 102 to 438 s each on 16 vCPUs (AMD EPYC, Intel Xeon).", "r²SCAN single point in our DFT code (108 atoms): 1,189 s on 16 vCPUs (AMD EPYC).", "r²SCAN single point in our DFT code (104 atoms): 231 s on 16 vCPUs (AMD EPYC).", "r²SCAN single point in our DFT code, 2 runs (161 to 168 atoms): 249 to 278 s each on 60 vCPUs (AMD EPYC, Intel Xeon)."]}